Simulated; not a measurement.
{"material": "amorphous SiO₂/largely crystalline HfO₂ with an oxide layer of 75% Nd and 25% Sr", "family": "dipole layers between amorphous silica and largely crystalline hafnia", "design": {"dopant": "Nd", "codopant": "Sr", "share": 25}, "added_cations_1e14_per_cm2": {"Nd": 5.44, "Sr": 1.81}, "method": "Learned potentials made this structure. NEP89 quenched the two films, and PET-MAD relaxed them, and then, with every mass set to 25 u, melted the middle of the stack at 5000 K, held it at 3200 K for 4.5 ps, cooled it to 1400 K in 9 ps and then to 100 K, and relaxed it. r²SCAN in our DFT code at 500 eV (PAW, Γ point, dipole correction) then relaxed it for up to 12 steps, towards 0.12 eV/Å. Atoms tagged 0 stayed where the potentials put them, and those tagged 2 moved as one body. The undoped stacks' and crystalline oxides' values were calculated beforehand in our DFT code, with the same PAW files. A threshold shift is the vacuum step of a blank, which is the same stack with a layer of HfO₂, less this stack's. The learned potential is poor for open 4f shells, so it melted La in place of Nd, and only the DFT relaxation tells the two apart. There Nd is trivalent, with its 4f electrons held in the core, so their levels are left out of the gap.", "check_against_measurements": "This method missed its check: for six elements, differences between mean shifts were 0.32 V off, where 0.25 was allowed and predicting no change gives 0.44. That supports a large change's direction, and not its size. The other quantities are unchecked. No measured shift was compared for Nd. Measured with Sr alone, in other stacks: the most negative of five caps of unknown dose (Kirsch et al., Applied Physics Letters, 2008), whose shifts were 0.25 to 0.6 V in size (Sivasubramani et al., VLSI Symposium 2007).", "limits": "There is no silicon channel, gate metal or fixed charge, and the layer was put at the interface by hand. The potentials have no explicit long-range electrostatics. PET-MAD's energies favour large dipoles more than r²SCAN's do, so it probably exaggerates differences between layers. The slab's free faces can set its gap. The melt's height is fixed by an assumed volume for each oxide, which the added thickness mostly repeats.", "note": "This is one small glass. Its step scatters from glass to glass by 0.6 to 1.2 V, depending on the layer, so only the mean of many is a prediction. A state's shares are as our DFT code divides it among the atoms, and another division would give other shares.", "caution": "Some of these results are doubtful; see the notes after them.", "zero_of_the_shifts": "The blank only adds HfO₂ to HfO₂, which should shift nothing, yet its vacuum step lies 0.26 ± 0.05 V from that of the stack with no layer, for an unknown cause. So the zero of these shifts is unsure by about that much, and those from the blank were mostly more negative than the measured ones.", "threshold_shift_of_all_cells_V": {"mean": -0.916, "standard_error": 0.079, "cells": 127, "mean_from_the_stack_with_no_layer": -0.652}, "r2SCAN": {"vacuum_step_hafnia_less_silica_eV": -0.843, "slab_gap_eV": 4.112, "highest_filled_state_shares": {"Si": 0.0, "O": 0.93, "Hf": 0.02, "Nd": 0.04, "Sr": 0.0}, "lowest_empty_state_shares": {"Si": 0.04, "O": 0.56, "Hf": 0.19, "Nd": 0.1, "Sr": 0.11}, "threshold_shift_V": -0.936, "largest_force_left_eV_per_angstrom": 0.098, "dopants": {"Nd": {"effective_coordination_number": 5.64, "oxygen_bond_angstrom": 2.408, "share_of_its_oxygens_on_Si": 0.33, "share_of_its_oxygens_on_Hf": 0.59}, "Sr": {"effective_coordination_number": 4.73, "oxygen_bond_angstrom": 2.552, "share_of_its_oxygens_on_Si": 0.82, "share_of_its_oxygens_on_Hf": 0.18}}, "Si_O_Si_bridges": 41, "oxygens_on_one_Si": 14, "O_O_bonds": 0}, "structure_from_the_learned_potentials": {"cell_angstrom": [10.5, 10.5, 29.0], "elements": "Si O O Si O O O O O O O O O O Si O O O O Si O Si O Si O O O Si O O Si O Si Si O O O O O Si O O Si Si Si Si Si O O O O O O Si Si O O O Si Si Si Si O O O O O O Si Si O O O O O Hf O O Hf Hf O O O Hf Hf O Hf O Hf O O Hf O O O O O O O O O O Hf Hf O Hf O Hf Hf Hf O O Hf O O O O O O O O Hf O O O O O O Hf O O Hf O Hf Hf O Hf O Hf Hf Hf O O O O O O Nd Sr O O O Nd O O O Nd O Sr O Nd Nd Nd", "tags": "0110000011001011011111110101001001100110111010111110011011000011000001101222211212122212221112222212212111211111211122111211212112221111222121221111111111111111111", "positions_angstrom": [[5.218, 5.362, 7.83], [1.58, 6.669, 11.07], [7.114, 7.091, 10.892], [4.324, 3.213, 5.941], [1.137, 1.319, 5.756], [6.629, 0.207, 5.959], [0.399, 10.289, 7.911], [4.559, 6.758, 7.271], [2.122, 2.304, 10.21], [3.228, 1.102, 12.372], [2.836, 3.386, 5.299], [2.194, 7.564, 6.486], [0.674, 8.628, 10.041], [7.838, 1.337, 8.076], [1.078, 2.825, 9.079], [0.597, 4.334, 9.393], [4.456, 1.588, 6.069], [8.744, 8.936, 9.297], [9.195, 3.793, 12.249], [0.068, 3.702, 13.128], [5.561, 5.409, 9.417], [4.705, 9.545, 9.146], [4.32, 10.123, 10.58], [7.905, 4.443, 13.024], [0.028, 6.51, 5.338], [10.151, 3.562, 14.671], [10.154, 7.907, 7.492], [0.102, 7.313, 10.935], [5.563, 3.87, 5.064], [4.366, 4.037, 7.363], [2.432, 2.426, 11.801], [4.326, 9.26, 6.118], [7.028, 4.199, 5.766], [9.652, 4.982, 9.0], [9.662, 6.317, 9.955], [3.38, 8.829, 8.483], [7.637, 2.713, 5.975], [6.024, 8.589, 9.215], [5.888, 1.099, 12.194], [1.472, 2.885, 6.035], [3.566, 6.942, 16.337], [7.26, 9.566, 11.37], [7.452, 0.64, 11.885], [0.607, 7.782, 6.168], [2.411, 6.158, 15.428], [0.201, 0.11, 6.289], [7.388, 8.535, 10.098], [8.333, 5.809, 13.809], [10.218, 1.925, 9.167], [0.972, 4.978, 12.939], [8.38, 0.516, 13.178], [1.792, 2.91, 7.627], [9.182, 0.542, 5.978], [5.97, 5.868, 10.932], [8.605, 2.171, 9.28], [9.522, 5.233, 7.388], [6.71, 4.748, 11.901], [0.976, 2.369, 12.606], [10.381, 8.952, 8.724], [7.81, 1.194, 6.474], [5.103, 0.162, 6.511], [3.623, 8.076, 7.057], [8.497, 3.819, 9.283], [8.03, 1.541, 10.661], [5.194, 0.178, 8.118], [0.514, 9.245, 5.454], [6.644, 5.122, 7.061], [0.252, 3.848, 5.562], [9.777, 5.136, 5.8], [4.55, 0.152, 12.085], [4.598, 6.227, 11.689], [8.309, 4.967, 5.079], [3.344, 6.935, 19.946], [5.464, 8.416, 22.111], [5.465, 5.697, 21.926], [1.967, 6.952, 23.508], [1.966, 5.698, 21.926], [9.822, 1.726, 19.507], [9.114, 6.876, 19.921], [5.462, 1.696, 23.5], [0.3, 9.642, 20.255], [3.712, 0.403, 23.864], [8.219, 0.138, 17.604], [7.213, 9.534, 22.397], [0.214, 4.289, 22.414], [1.961, 3.171, 22.118], [4.113, 8.481, 14.801], [7.211, 2.843, 23.934], [8.961, 1.696, 23.502], [8.964, 3.174, 22.121], [9.003, 5.506, 18.577], [5.454, 6.078, 16.538], [4.91, 1.743, 18.979], [7.213, 8.098, 23.93], [1.957, 0.448, 21.913], [8.968, 5.702, 21.932], [8.961, 0.449, 21.913], [1.966, 8.418, 22.11], [9.788, 3.418, 17.163], [0.212, 2.843, 23.935], [5.462, 0.445, 21.912], [7.27, 7.208, 20.508], [3.714, 4.286, 22.407], [1.997, 8.46, 19.753], [0.33, 4.157, 20.29], [5.417, 7.079, 19.982], [3.715, 8.1, 23.929], [2.043, 5.237, 19.71], [5.764, 3.585, 18.706], [8.97, 3.51, 19.065], [8.956, 8.437, 18.63], [3.603, 4.112, 20.32], [5.465, 6.95, 23.509], [7.234, 10.127, 20.323], [7.31, 3.404, 14.113], [3.636, 9.721, 20.317], [7.211, 0.402, 23.869], [3.717, 5.655, 23.881], [5.829, 9.025, 15.795], [5.448, 5.675, 18.643], [0.688, 6.902, 19.783], [3.715, 9.534, 22.393], [7.191, 3.952, 20.173], [2.81, 4.619, 15.163], [7.215, 5.655, 23.887], [3.278, 3.745, 12.154], [8.965, 8.421, 22.119], [2.464, 9.518, 14.981], [9.028, 10.415, 19.516], [5.464, 3.17, 22.115], [0.222, 5.655, 23.89], [1.961, 1.696, 23.501], [0.94, 6.518, 15.961], [5.369, 10.493, 19.713], [7.444, 8.794, 17.045], [5.404, 4.131, 16.599], [0.216, 9.536, 22.395], [0.209, 0.401, 23.87], [8.967, 6.953, 23.515], [2.697, 5.765, 12.315], [7.214, 4.288, 22.412], [1.57, 1.054, 17.737], [3.712, 2.844, 23.93], [0.219, 8.099, 23.928], [2.216, 8.794, 17.944], [10.483, 0.877, 15.323], [2.013, 3.976, 18.185], [8.48, 1.874, 15.709], [0.297, 10.33, 13.139], [4.699, 9.412, 13.097], [5.534, 6.588, 14.565], [5.695, 8.715, 18.696], [7.543, 7.96, 13.612], [7.301, 6.755, 16.822], [8.734, 8.623, 15.497], [2.764, 6.945, 13.965], [9.348, 5.58, 16.14], [7.399, 2.867, 17.885], [4.99, 3.943, 14.038], [9.836, 7.956, 12.189], [1.816, 1.932, 19.715], [1.439, 2.783, 16.264], [0.734, 9.511, 16.527]]}, "structure_after_r2SCAN": {"cell_angstrom": [10.5, 10.5, 29.0], "elements": "Si O O Si O O O O O O O O O O Si O O O O Si O Si O Si O O O Si O O Si O Si Si O O O O O Si O O Si Si Si Si Si O O O O O O Si Si O O O Si Si Si Si O O O O O O Si Si O O O O O Hf O O Hf Hf O O O Hf Hf O Hf O Hf O O Hf O O O O O O O O O O Hf Hf O Hf O Hf Hf Hf O O Hf O O O O O O O O Hf O O O O O O Hf O O Hf O Hf Hf O Hf O Hf Hf Hf O O O O O O Nd Sr O O O Nd O O O Nd O Sr O Nd Nd Nd", "tags": "0110000011001011011111110101001001100110111010111110011011000011000001101222211212122212221112222212212111211111211122111211212112221111222121221111111111111111111", "positions_angstrom": [[5.218, 5.362, 7.83], [1.729, 6.693, 10.996], [7.196, 7.057, 10.844], [4.324, 3.213, 5.941], [1.137, 1.319, 5.756], [6.629, 0.207, 5.959], [0.399, 10.289, 7.911], [4.559, 6.758, 7.271], [2.202, 2.142, 10.081], [3.345, 1.144, 12.391], [2.836, 3.386, 5.299], [2.194, 7.564, 6.486], [0.697, 8.634, 10.026], [7.838, 1.337, 8.076], [1.087, 2.753, 9.068], [0.62, 4.262, 9.41], [4.456, 1.588, 6.069], [8.754, 8.947, 9.284], [9.251, 3.743, 11.996], [0.129, 3.665, 12.857], [5.608, 5.375, 9.384], [4.705, 9.546, 9.139], [4.305, 10.209, 10.527], [7.969, 4.341, 12.843], [0.028, 6.51, 5.338], [10.236, 3.489, 14.401], [10.154, 7.907, 7.492], [0.221, 7.255, 10.896], [5.563, 3.87, 5.064], [4.366, 4.037, 7.363], [2.524, 2.379, 11.65], [4.326, 9.26, 6.118], [7.028, 4.199, 5.766], [9.693, 4.944, 8.994], [9.759, 6.292, 9.914], [3.38, 8.829, 8.483], [7.637, 2.713, 5.975], [6.024, 8.6, 9.253], [5.932, 1.073, 12.23], [1.472, 2.885, 6.035], [3.914, 6.618, 16.145], [7.324, 9.536, 11.384], [7.498, 0.614, 11.883], [0.607, 7.782, 6.168], [2.715, 5.916, 15.24], [0.201, 0.11, 6.289], [7.413, 8.525, 10.093], [8.45, 5.659, 13.649], [10.219, 1.872, 9.194], [1.032, 4.943, 12.705], [8.464, 0.515, 13.139], [1.792, 2.91, 7.627], [9.182, 0.542, 5.978], [6.024, 5.858, 10.882], [8.608, 2.157, 9.28], [9.522, 5.233, 7.388], [6.73, 4.675, 11.783], [1.052, 2.34, 12.392], [10.381, 8.952, 8.724], [7.81, 1.194, 6.474], [5.103, 0.162, 6.511], [3.623, 8.076, 7.057], [8.516, 3.798, 9.243], [8.002, 1.518, 10.64], [5.194, 0.178, 8.118], [0.514, 9.245, 5.454], [6.644, 5.122, 7.061], [0.252, 3.848, 5.562], [9.777, 5.136, 5.8], [4.598, 0.109, 12.051], [4.652, 6.292, 11.56], [8.309, 4.967, 5.079], [3.735, 6.718, 19.453], [5.852, 8.181, 21.623], [5.853, 5.462, 21.439], [2.356, 6.717, 23.02], [2.354, 5.463, 21.439], [10.23, 1.548, 19.099], [9.498, 6.712, 19.496], [5.85, 1.461, 23.012], [0.68, 9.409, 19.775], [4.1, 0.168, 23.377], [8.611, -0.015, 17.194], [7.601, 9.299, 21.909], [0.602, 4.054, 21.926], [2.35, 2.936, 21.63], [4.345, 8.363, 14.654], [7.599, 2.608, 23.446], [9.349, 1.461, 23.014], [9.352, 2.94, 21.633], [9.299, 5.323, 18.194], [5.788, 5.778, 16.082], [5.199, 1.516, 18.546], [7.601, 7.863, 23.442], [2.346, 0.213, 21.425], [9.356, 5.468, 21.445], [9.349, 0.214, 21.426], [2.354, 8.183, 21.622], [10.089, 3.255, 16.822], [0.6, 2.608, 23.448], [5.85, 0.21, 21.424], [7.648, 7.028, 20.088], [4.102, 4.051, 21.919], [2.388, 8.256, 19.26], [0.729, 3.935, 19.812], [5.809, 6.851, 19.523], [4.104, 7.865, 23.441], [2.427, 5.052, 19.22], [6.069, 3.355, 18.298], [9.314, 3.321, 18.71], [9.325, 8.261, 18.204], [3.998, 3.882, 19.82], [5.853, 6.715, 23.021], [7.612, 9.931, 19.852], [7.428, 3.228, 13.877], [4.038, 9.471, 19.835], [7.599, 0.167, 23.381], [4.105, 5.42, 23.394], [6.214, 8.987, 15.412], [5.886, 5.453, 18.178], [1.072, 6.685, 19.329], [4.103, 9.3, 21.905], [7.531, 3.732, 19.762], [3.082, 4.416, 14.732], [7.603, 5.42, 23.399], [3.388, 3.702, 11.894], [9.353, 8.186, 21.631], [2.694, 9.411, 14.717], [9.422, 10.253, 19.106], [5.852, 2.935, 21.627], [0.61, 5.421, 23.402], [2.349, 1.461, 23.013], [1.264, 6.122, 15.871], [5.742, 10.287, 19.252], [7.794, 8.639, 16.693], [5.67, 3.823, 16.202], [0.604, 9.302, 21.907], [0.597, 0.166, 23.382], [9.355, 6.718, 23.027], [2.832, 5.702, 12.228], [7.602, 4.054, 21.924], [1.865, 0.893, 17.271], [4.1, 2.609, 23.442], [0.607, 7.864, 23.441], [2.565, 8.59, 17.46], [10.749, 0.822, 14.963], [2.4, 3.743, 17.737], [8.723, 1.758, 15.42], [0.33, 10.199, 12.869], [4.793, 9.31, 12.939], [5.729, 6.629, 14.23], [6.097, 8.496, 18.245], [7.717, 7.826, 13.493], [7.598, 6.599, 16.327], [9.153, 8.483, 15.191], [2.922, 6.86, 13.867], [9.634, 5.432, 15.81], [7.726, 2.631, 17.519], [5.078, 3.196, 13.76], [9.93, 7.877, 12.143], [2.198, 1.816, 19.229], [1.586, 2.656, 15.859], [0.987, 9.495, 16.197]]}, "notes_on_the_results": {"known_limit": "Where our DFT code holds a lanthanide's 4f shell in the core, it uses pslibrary's PAW files with an added f projector. That projector was set by agreement with VASP, so a repeat in VASP isn't wholly independent. "}, "run_times": ["melt and quench of 2 cells with the learned potential PET-MAD, 64 runs (163 atoms): 2,033 to 6,012 s each on 4 vCPUs (AMD EPYC, Intel Xeon).", "r²SCAN relaxation in our DFT code, 127 runs (163 atoms): 137 to 803 s each on 16 vCPUs (AMD EPYC, Intel Xeon).", "HSE06 single point in our DFT code, 4 runs (163 atoms): 498 to 912 s each on 16 vCPUs (AMD EPYC, Intel Xeon)."]}